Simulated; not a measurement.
{"formula": "Ni2RuSe4", "space_group": "P-1", "property": "electric field gradients and quadrupole couplings", "method": {"name": "r²SCAN", "program": "our DFT code", "known_error": "In our tests on 74 crystals, 83 quadrupole couplings of various elements lay typically 10% from the measured ones, and within 25% four times in five, though small ones can be far off."}, "notes": ["The gradients are for atoms at rest. Vzz is the tensor's principal value of largest size. A coupling is the size of eQVzz/h, for the isotope's tabulated quadrupole moment Q (Stone, IAEA, INDC(NDS)-0833, 2021). A site's number counts its element's sites in the structure's order.", "The gradient at Ni is less sure than the known error says. In our repeats of gradients over 0.3 × 10²¹ V/m² that passed our other checks, our DFT code's and VASP's sizes differed by over a quarter at 17 of 48 sites of Ni and 12 of 44 of Ir, against 4% of all others."], "caution": "Some of these results are doubtful; see the notes after them.", "structure": {"cell": {"a": 3.865, "b": 5.971, "c": 6.055, "alpha": 63.09, "beta": 86.67, "gamma": 76.46}, "sites": [["Ni", "2i", 0.3499, 0.4606, 0.305], ["Ru", "1a", 0, 0, 0], ["Se", "2i", 0.0922, 0.7516, 0.4621], ["Se", "2i", 0.4101, 0.249, 0.0426]], "relaxed_in": "r²SCAN", "starting_structure": "a calculated one from the Alexandria database"}, "values": {"sites": {"Ni": {"Vzz_1e21_V_per_m2": -4.59, "asymmetry": 0.69, "Vzz_axis": "at 89° to its shortest bond (to Se)", "isotope": "61Ni", "quadrupole_coupling_size_MHz": 18.0, "highest_NQR_line_MHz": 9.69}, "Ru": {"Vzz_1e21_V_per_m2": 5.95, "asymmetry": 0.94, "isotope": "101Ru", "quadrupole_coupling_size_MHz": 66.1, "highest_NQR_line_MHz": 17.7}, "Se1": {"Vzz_1e21_V_per_m2": 8.29, "asymmetry": 0.47}, "Se2": {"Vzz_1e21_V_per_m2": -7.61, "asymmetry": 0.93}}}, "ground_state": {"method": "r²SCAN", "program": "our DFT code", "energy_above_hull_meV_per_atom": 74, "magnetic_order": "none"}, "notes_on_the_results": {"notes": ["By Löwdin's projections, Ni's d orbitals hold 8.79 electrons, and dxy + dx²−y² − (dxz + dyz)/2 − dz² is −0.23, with z along the axis of Vzz. These counts move charge from anions to cations, so they compare only between sites with like neighbours, and to about 0.03 electron. A positive imbalance makes Vzz more positive, but uneven p orbitals, which aren't counted, often outweigh it.", "At Ru, Se1 and Se2, a coarser mesh of k-points may change the gradient by up to a quarter, or by 0.04 × 10²¹ V/m² where it is small.", "Where the asymmetry is near 1, Vzz's sign and axis say little."]}, "run_times": {"this_property": ["Our DFT code, r²SCAN single point with electric field gradients, 2 runs (7 atoms): 33 s (1,683 k-points) and 58 s (3,528 k-points) on 16 vCPUs (AMD EPYC).", "Our DFT code, r²SCAN single point (7 atoms, 819 k-points): 30 s on 16 vCPUs (AMD EPYC).", "Together these used 32 vCPU-minutes."]}}